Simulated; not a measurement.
{"formula": "Mg3CdS4", "space_group": "P-43m", "property": "surface energy and band edges", "of": {"face": "(1 1 0)", "terminations": ["MgCdS2, with Mg2S2 at 2.02 Å beneath it as cut", "Mg2S2, with MgCdS2 at 2.02 Å beneath it as cut"]}, "method": {"name": "r²SCAN on a slab, with HSE06 for the band edges that are marked so", "program": "dft", "known_error": "In our tests on ten faces, ionisation energies were on average 0.4 eV off in HSE06 and 0.8 in r²SCAN, and up to 1.1 and 1.7 too low (MgO), and seven faces' affinities 0.3 and 0.4 eV off on average, and up to 0.9 and 1.2; the surface energy is untested."}, "notes": ["The band edges are the crystal's own, and leave out the face's states in the gap, which either side may hold.", "The cut breaks 6.5 Mg–S (2.45 Å) and 2.2 Cd–S (2.54 Å) bonds per nm², for the two new faces together.", "The slab's two sides differ, so its energy and stress are their means, and any pair of numbers is in the order of the terminations.", "The slab is bare and stoichiometric. A learned potential (PET-OMat) chose its cut and starting positions, from which r²SCAN relaxed it, with its middle held. A reconstruction may have been missed.", "The remaining notes are on the crystal's structure and ground state.", "The gap in r²SCAN is typically 20 to 30% too narrow, by our tests."], "values": {"mean_surface_energy_J_per_m2": 0.62, "ionisation_energy_eV": [6.8, 6.64], "electron_affinity_eV": [3.52, 3.35], "ionisation_energy_hse06_eV": [7.18, 7.03], "electron_affinity_hse06_eV": [3.41, 3.26], "filled_surface_states_above_valence_top_eV": 0.23, "mean_tensile_surface_stress_averaged_over_directions_N_per_m": 0.0, "outer_atoms_move_out_from_slab_middle_A": [{"S": 0.09, "Cd": -0.4, "Mg": -0.37}, {"S": 0.11, "Mg": -0.36}]}, "structure": {"cell": {"a": 5.714}, "sites": [["Mg", "3c", 0, 0.5, 0.5], ["Cd", "1a", 0, 0, 0], ["S", "4e", 0.2567, 0.2567, 0.2567]], "relaxed_in": "r²SCAN", "starting_structure": "a calculated one, made by putting other elements into a structure from the Materials Project or the Crystallography Open Database and relaxing it with the learned potential PET-OMat", "slab": {"atoms": 40, "thickness_A": 20.2, "surface_cell": {"a": 5.71, "b": 8.08, "gamma": 90.0}}}, "ground_state": {"method": "r²SCAN", "program": "dft", "energy_above_hull_meV_per_atom": 24, "magnetic_order": "none"}, "run_times": {"this_property": ["The learned potential PET-OMat, first guess at the structure, which DFT may not use (8 atoms): 9 s on 4 vCPUs (AMD EPYC).", "The learned potential PET-OMat, screening and relaxations of candidate slabs, 4 runs (at most 128 atoms): from 47 s (1 face) to 4.8 min (9 faces) on 16 vCPUs, summing to 7.5 min.", "r²SCAN single point, 16 runs: from 15 s (40 atoms, 4 k-points, cell with vacuum) to 3.4 min (96 atoms, 21 k-points, cell with vacuum) on 16 vCPUs (AMD EPYC), summing to 18 min.", "r²SCAN single point, 7 runs: from 5 s (8 atoms, 72 k-points) to 72 s (8 atoms, 1,176 k-points) on 4 vCPUs, summing to 2.6 min.", "r²SCAN relaxation in a fixed cell (24 atoms, 6 k-points, cell with vacuum, 5 steps): 39 s on 4 vCPUs (Intel Xeon 6975P-C).", "r²SCAN relaxation in a fixed cell, 5 runs (cell with vacuum): from 19 s (40 atoms, 6 k-points, 4 steps) to 2.0 min (80 atoms, 4 k-points, 10 steps) on 16 vCPUs (AMD EPYC), summing to 5.9 min.", "r²SCAN single point with band energies, 3 runs (cell with vacuum): from 48 s (40 atoms, 12 k-points, bands at 22 k-points) to 3.7 min (112 atoms, 4 k-points, bands at 12 k-points) on 16 vCPUs (AMD EPYC), summing to 6.0 min.", "r²SCAN single point with band energies, 2 runs (8 atoms, bands at 1 k-point): 5 s (32 k-points) and 6 s (54 k-points) on 4 vCPUs (AMD EPYC).", "HSE06 single point with band energies (8 atoms, 32 k-points, bands at 1 k-point): 7 s on 16 vCPUs (AMD EPYC).", "HSE06 single point, 3 runs (cell with vacuum): from 45 s (24 atoms, 6 k-points) to 2.0 min (80 atoms, 2 k-points) on 16 vCPUs (AMD EPYC), summing to 4.0 min.", "Together these used 11 vCPU-hours.", "These runs were for 6 cuts of its faces together."]}}